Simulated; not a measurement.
{"property": "capture of carriers at a defect's level", "host": "β-Si₃N₄", "formula": "Si3N4", "space_group": "P6_3/m", "defect": "Si on a site of N next to a vacancy of N", "symbol": "Si_N–v_N", "level": "(-2/-3)", "lies_on": "site 2 of N's 2 kinds (3 Si at a mean 1.74 Å in the crystal) and site 2 of N's 2 kinds (3 Si at a mean 1.74 Å in the crystal)", "series": ["Capture at the levels of Si_N–v_N in β-Si₃N₄", "Capture at the (-2/-3) level of Si_N in β-Si₃N₄, alone and with a neighbouring defect", "Capture at the (-2/-3) level of v_N in β-Si₃N₄, alone and with a neighbouring defect"], "method": "Every value is calculated by DFT, and not measured, in our plane-wave PAW DFT code. Each is under its method's name: the screened hybrid HSE06; DD-r²SCAN, which is r²SCAN with a share of 1/ε∞ = 0.248 of unscreened exact exchange; the middle-range hybrid HISS; or plain r²SCAN, whose gap is too narrow. The cell has 168 sites, on r²SCAN's lattice, with one mean-value k-point and smooth cutoffs centred on 480 eV (HSE06 and HISS) and 510 eV (DD-r²SCAN and r²SCAN). Each charge's start came from a search of many sites, shapes and spins in r²SCAN and HSE06, on an earlier build. HSE06 relaxed those starts. To find two states that a downhill path joins, one charge's structure is then given the other charge and relaxed. Each method relaxed both states at those spins, and followed each along the line through the minima, with closed shells kept unpolarised. Lower electronic states were searched for at both minima's structures, and not at the other points. The points take a looser SCF tolerance than the default, which moved a test's energy by under 0.2 meV. Where the carrier leaves its orbital on the defect, the difference of the two curves is extended as a straight line. Levels have Kumagai and Oba's correction (Phys. Rev. B 89, 195205), and count from that method's own band edges. The ions beyond the cell are added, as a second vibration that a point charge displaces, to the relaxation energies, Huang–Rhys factors, light, barriers and cross-sections. Cross-sections follow Alkauskas, Yan and Van de Walle (Phys. Rev. B 90, 075202), on each method's anharmonic curves. All take HSE06's electron–phonon coupling with the bands within 26 meV of the edge, uncorrected for the cell's charge, and a point charge's Sommerfeld factor at HSE06's harmonic mean mass. That analysis is by our own code. There is no spin–orbit coupling, dispersion term, vibrational entropy or narrowing of the gap by vibrations.", "lab_check": {"result": "This kind missed most of the marks that were set before it was compared with measurements. Only its levels passed. The figures are HSE06's, mostly for Si, Ge and GaN, and no gate oxide or silicon nitride was checked.", "levels": "Passed in HSE06 and DD-r²SCAN, and missed in the other two. 55 of 57 were found, and missed by 0.13 eV on average (10% of the gap), and by up to 0.67. DD-r²SCAN's missed by 0.13, HISS's by 0.18 and r²SCAN's by 0.28. Differences within a host missed by 0.14 eV, which is 90% of their mean size, though those over 0.2 eV had the right sign in 93% of pairs. The only three in oxides (Ga₂O₃ and ZnO) were all about 0.4 eV too shallow (34 to 71% of their depth). HSE06's gaps of GaN and AlN are 8% too narrow, and the other hybrids' 5 to 16% too wide. Oxides' gaps may be further off.", "relaxation_energies": "Missed. 20 were too large by 0.17 eV on average (53% of the measured mean), as an offset and not a factor, and the other hybrids' were larger still. In GaN about 0.07 eV of that comes from how the measured ones are defined. Changes within a host were good to 28%, and those over 0.1 eV had the right sign in 96% of pairs. Ten phonon energies were 37% too low, largely as they leave out the ions beyond the cell.", "light": "Missed. All 16 energies were too low, by 0.45 eV on average (17%; DD-r²SCAN's missed by 12% and HISS's by 11%) and by up to 1.3 in ZnO, though changes over 0.2 eV within a host all had the right sign. Ten widths in GaN were within 11% on average, but their order was unreliable.", "cross_sections": "Missed badly. 30 of 44 got a value. The 16 that release under three times their relaxation energy were off by a median factor of 10, and by up to 10⁵. The other 14 were off by a median factor of about 6,000, and by up to 10¹⁰ or more, nearly all too low, as were all 7 at attractive centres.", "barriers": "Missed. The cross-sections' own had a value for only 11, which missed by 0.02 eV on average, or as much as their size. Of the 16 classical barriers on the curves, 8 were under 0.1 eV, and the rest were 0.12 to 2.3 eV. So a high barrier or a small cross-section here doesn't show that the real capture is slow."}, "known_error": "A random sample, of 69 levels of 25 defects, was repeated in HSE06 in a cell about twice as large, at one k-point. In gaps over 2 eV the levels moved by 0.3% of the gap on average, the relaxation energies by 1.5% of their mean and the barriers by 5% of theirs. In narrower gaps those were 1.3%, 7% and 27%, the last mostly in a few cases. Cross-sections typically moved under twofold, but at worst by over 10⁵ (in Ge). By the later, fuller set of those repeats, about one in nine distances between the minima, and one in seven Huang–Rhys factors, moved by 10% or more. Searching 26 crossings in all coordinates changed their barriers by about 20% of their mean, and lowered 5 by over 0.1 eV. In a small cell, VASP's HSE06 repeated 172 sums of the two relaxation energies to 0.3% of their mean in the wider gaps, and to 0.5% in the narrower. In one more it ended in another electronic state, and was 55% higher. A barrier that rests on an extended curve is rough. Searching 61 defects again, with three times the random moves, found a lower state at 7 of their 183 stable charges (4%).", "definitions": "Q is the mass-weighted distance along the straight line from the higher charge's minimum (x = 0) to the lower's (x = 1). A charge's relaxation energy is its energy at the other's structure above its own minimum. Its phonon energy is from the cell's curvature along Q about that minimum, and its Huang–Rhys factor counts the phonons in its relaxation. A barrier on the curves is the least classical energy at which the two states meet, with the carrier at its band's edge. Tunnelling or a crossing off the line can make a real activation energy far lower, and a repulsive centre's field adds to it. Marcus's is (released − λ)²/4λ, for the mean relaxation energy λ, where the two are within twofold. A capture is inverted if it releases more than the final charge's relaxation energy. Light's energies are vertical ones, between the level and that band's edge. They're given where they lie in the gap and both charges keep the carrier on the defect, and don't show that it glows. A width is at half height, for a Gaussian. It takes one vibration along the line for all those in the cell, and so is narrower than they would give wherever soft and stiff ones both take part. A cross-section is for direct capture by many phonons alone, into one final structure, and is the coefficient over √(3kT/m), with the density-of-states mass. It leaves out capture through excited or hydrogen-like states, other vibrations, Auger capture and light, so a real one can be far larger. The carrier is taken to be in its band, though many oxides trap holes by themselves. A host's atom between the sites, with an empty site beside it, has sometimes just swung aside by about 1 Å, with its bonds whole. A small v is a vacancy.", "band_gap_eV": {"HSE06": 5.77, "DD-r²SCAN": 6.95, "HISS": 6.62, "r²SCAN": 4.99}, "level_above_valence_band_eV": {"HSE06": 5.42, "DD-r²SCAN": 6.07, "HISS": 6.15, "r²SCAN": 4.72}, "distance_between_the_minima_u½Å": {"HSE06": 1.55, "DD-r²SCAN": 1.57, "HISS": 1.58, "r²SCAN": 1.54}, "longest_move_of_an_atom_Å": {"HSE06": 0.14, "DD-r²SCAN": 0.14, "HISS": 0.14, "r²SCAN": 0.13}, "part_of_each_relaxation_energy_from_ions_beyond_the_cell_eV": 0.21, "states": [{"charge": -2, "net_spin_μB": 0, "structure_in_HSE06": "One Si lies between the sites, with 4 Si at 2.19 to 2.62 Å and 1 N at 2.82 Å. A 3-fold site of N is empty, 2.26 Å from the Si. A 3-fold site of N is empty, 1.15 Å from the Si. The two empty sites are 2.81 Å apart. Of the host's other atoms, these have drawn together: Si–Si from 3.05 to 2.40 Å.", "relaxation_energy_eV": {"HSE06": 0.78, "DD-r²SCAN": 0.83, "HISS": 0.83, "r²SCAN": 0.77}, "phonon_energy_meV": {"HSE06": 45, "DD-r²SCAN": 46, "HISS": 46, "r²SCAN": 45}, "Huang_Rhys_factor": {"HSE06": 14.0, "DD-r²SCAN": 15.0, "HISS": 15.0, "r²SCAN": 14.0}}, {"charge": -3, "net_spin_μB": 1, "structure_in_HSE06": "One Si lies between the sites, with 4 Si at 2.18 to 2.55 Å and 1 N at 2.81 Å. A 3-fold site of N is empty, 2.23 Å from the Si. A 3-fold site of N is empty, 1.15 Å from the Si. The two empty sites are 2.81 Å apart. Of the host's other atoms, these have drawn together: Si–Si from 3.05 to 2.34 Å.", "relaxation_energy_eV": {"HSE06": 0.72, "DD-r²SCAN": 0.78, "HISS": 0.78, "r²SCAN": 0.71}, "phonon_energy_meV": {"HSE06": 44, "DD-r²SCAN": 45, "HISS": 45, "r²SCAN": 43}, "Huang_Rhys_factor": {"HSE06": 13.0, "DD-r²SCAN": 14.0, "HISS": 14.0, "r²SCAN": 13.0}}], "electron_capture": {"reaction": "Si_N–v_N(-2) + e⁻ → Si_N–v_N(-3)", "centre": "repulsive", "energy_released_eV": {"HSE06": 0.35, "DD-r²SCAN": 0.88, "HISS": 0.47, "r²SCAN": 0.27}, "barrier_on_the_curves_eV": {"HSE06": 0.05, "DD-r²SCAN": 0.0, "HISS": 0.03, "r²SCAN": 0.07}, "Marcus's_barrier_eV": {"HSE06": 0.05, "DD-r²SCAN": 0.0, "HISS": 0.04, "r²SCAN": 0.07}, "emitted_light_eV": {"DD-r²SCAN": 0.1}, "absorbed_light_that_frees_the_carrier_eV": {"HSE06": 1.12, "DD-r²SCAN": 1.71, "HISS": 1.3, "r²SCAN": 1.04}, "doubts_on_the_cross_section": "A point charge overstates the repulsion of so heavy or weakly screened a carrier.", "direct_multiphonon_cross_section_at_300_K_cm²": {"HSE06": 3.3e-20, "DD-r²SCAN": 1.8e-19, "HISS": 6.2e-20, "r²SCAN": 1.5e-20}, "its_range_among_the_hybrids_in_decades": 0.7, "in_HSE06": {"coupling_eV_per_u½Å": 0.058, "coupling_taken_at": "Si_N–v_N(-3)", "Sommerfeld_factor_at_300_K": 1.1e-05, "coefficient_at_300_K_cm³_per_s": 4.6e-13, "cross_section_cm²": {"150 K": 9.2e-22, "450 K": 1.8e-19}, "its_activation_energy_near_300_K_eV": 0.12}}, "hole_capture": {"reaction": "Si_N–v_N(-3) + h⁺ → Si_N–v_N(-2)", "centre": "attractive", "energy_released_eV": {"HSE06": 5.42, "DD-r²SCAN": 6.07, "HISS": 6.15, "r²SCAN": 4.72}, "barrier_on_the_curves_eV": {"HSE06": "over 2.5", "DD-r²SCAN": "over 2.5", "HISS": "over 2.5", "r²SCAN": "over 2.5"}, "Marcus's_barrier_eV": {"HSE06": "over 2.5", "DD-r²SCAN": "over 2.5", "HISS": "over 2.5", "r²SCAN": "over 2.5"}, "emitted_light_eV": {"HSE06": 4.64, "DD-r²SCAN": 5.24, "HISS": 5.32, "r²SCAN": 3.95}, "its_width_at_0_K_eV": {"HSE06": 0.54, "DD-r²SCAN": 0.55, "HISS": 0.55, "r²SCAN": 0.54}, "absorbed_light_that_frees_the_carrier_eV": {"DD-r²SCAN": 6.85}, "doubts_on_the_cross_section": "In HSE06 the capture releases over three times its relaxation energy, where one vibration gives far too little, and other routes usually take over. An attractive centre often captures much faster through its hydrogen-like states.", "direct_multiphonon_cross_section_at_300_K_cm²": {"HSE06": "under 1e-24", "DD-r²SCAN": "under 1e-24", "HISS": "under 1e-24", "r²SCAN": "under 1e-24"}, "in_HSE06": {"coupling_eV_per_u½Å": 0.0052, "coupling_taken_at": "Si_N–v_N(-2)", "Sommerfeld_factor_at_300_K": 62.0}}, "agreement_between_methods": {"the_level_lies": {"in the gap's upper half": "HSE06, DD-r²SCAN, HISS and r²SCAN"}, "the_lower_barrier_on_the_curves_is": {"the electron's": "HSE06, DD-r²SCAN, HISS and r²SCAN"}, "the_electron's_capture_is": {"not inverted": "HSE06, HISS and r²SCAN", "inverted": "DD-r²SCAN"}, "the_hole's_capture_is": {"inverted": "HSE06, DD-r²SCAN, HISS and r²SCAN"}, "range_of_λ_among_the_hybrids_as_percent_of_its_mean": 7}, "atoms_in_HSE06": {"orbital_that_takes_the_carrier": "By Löwdin's projections at x = 0.5 and one k-point, which can make like atoms differ, it has 22% on Si2 (mostly p), 19% on Si3 (mostly p), 11% on Si4 (mostly p), 7% on N1 (mostly s) and 7% on Si5 (mostly p), and 3% on the half of the atoms that is furthest from the defect.", "bonds_and_near_distances_that_change_most_Å_from_-2_to_-3": ["Si2–Si4 2.775 → 2.586", "Si3–Si4 3.092 → 2.950", "Si2–N4 1.831 → 1.902", "Si3–Si2 2.403 → 2.344", "Si3–N5 1.777 → 1.835", "Si3–Si6 3.473 → 3.528", "Si4–N3 1.820 → 1.872", "N1–Si7 1.752 → 1.711", "Si2–N2 1.805 → 1.846"], "columns": "atom | place at x = 0, in Å from the defect's middle | move to x = 1, in Å | moments at x = 0 and 1, in μB | Bader charges likewise", "nearest_atoms": ["Si1 | 0.29 -0.59 -0.35 | -0.01 0.02 0.03 | 0.00 0.06 | 1.03 1.01", "Si2 | 1.10 1.68 2.23 | 0.06 -0.06 -0.10 | 0.00 0.20 | 2.12 1.94", "Si3 | -0.73 0.41 1.30 | -0.01 0.10 -0.03 | 0.00 0.17 | 1.06 0.79", "Si4 | 1.32 1.81 -0.54 | -0.03 -0.04 0.08 | 0.00 0.12 | 1.90 1.80", "Si5 | -0.73 0.37 -2.05 | -0.01 -0.01 0.01 | 0.00 0.04 | 1.83 1.78", "Si6 | -0.63 -2.56 -0.48 | 0.01 0.02 0.00 | 0.00 0.01 | 1.81 1.76", "N1 | 2.80 1.03 2.30 | 0.12 0.05 0.05 | 0.00 0.07 | -2.37 -2.39", "N2 | 1.48 3.44 2.34 | 0.00 -0.02 -0.01 | 0.00 0.01 | -2.38 -2.37", "N3 | 0.52 1.57 -2.15 | -0.01 -0.01 0.01 | 0.00 0.02 | -2.40 -2.39", "N4 | 0.53 1.26 3.91 | 0.03 -0.03 -0.03 | 0.00 0.00 | -2.39 -2.38", "N5 | -0.97 -0.79 2.58 | -0.03 0.02 -0.03 | 0.00 0.01 | -2.42 -2.42", "Si7 | 3.69 0.63 3.76 | 0.06 0.01 0.03 | 0.00 0.02 | 3.17 3.18"]}, "curves_in_HSE06": {"columns": "x | Q in u½Å | the cell's energy in eV above its own minimum, of Si_N–v_N(-2) | of Si_N–v_N(-3). Brackets mark a point that the curve leaves out, as one charge's electrons are changing their state there or before it, and a dash one that wasn't obtained.", "points": ["-2.11 | -3.28 | 2.598 | –", "-1.55 | -2.41 | 1.400 | (2.783)", "-1.02 | -1.58 | 0.601 | (1.881)", "-0.49 | -0.77 | 0.141 | 1.099", "0.00 | 0.00 | 0.000 | 0.515", "0.25 | 0.39 | 0.036 | 0.295", "0.50 | 0.78 | 0.143 | 0.133", "0.75 | 1.16 | 0.322 | 0.034", "1.00 | 1.55 | 0.570 | 0.000", "1.51 | 2.35 | 1.288 | 0.146", "2.03 | 3.16 | 2.302 | 0.606", "2.56 | 3.97 | 3.607 | 1.404", "3.11 | 4.83 | 5.257 | 2.606"]}, "repeats": {"HSE06_in_84_sites_at_one_k_point": {"level_above_valence_band_eV": 5.36, "distance_u½Å": 1.43, "relaxation_energies_eV": [0.78, 0.74], "barriers_eV": {"electron": 0.04, "hole": "over 2.5"}, "sum_of_that_cell's_own_two_relaxation_energies_at_those_structures_eV": {"HSE06 in our DFT code": 1.008, "HSE06 in VASP 6.6.1, at 600 eV": 1.007}}}, "host_crystal": {"primitive_cell_Å": ["0.0000 0.0000 -2.9061", "3.8027 -6.5865 0.0000", "-7.6055 0.0000 0.0000"], "supercell_matrix": [[0, 2, 1], [0, 1, -1], [-4, -1, 0]], "nearest_image_Å": 13.2, "means_over_directions_in_r²SCAN": {"optical_permittivity": 4.02, "static_permittivity": 7.75, "mean_longitudinal_optical_phonon_meV": 130}, "masses_of_one_band_and_valley_in_HSE06": {"electron": {"density_of_states": 0.71, "harmonic_mean": 0.47}, "hole": {"density_of_states": 1.0, "harmonic_mean": 0.96}}}, "run_times": ["HSE06 relaxation and search for lower electronic states in our DFT code, 3 runs (167 atoms): 16 to 23 s each on one H200.", "HSE06 in our DFT code: both charges' relaxations, the points of both curves, and the searches for lower electronic states, 2 runs (83 to 167 atoms): 58 to 125 s each on one H200.", "HSE06 relaxation of the perfect supercell, and band edges in the primitive cell, in our DFT code, 2 runs (84 to 168 atoms): 14 to 27 s each on one H200.", "HSE06 electron–phonon couplings with the band edges in our DFT code (167 atoms): 99 s on one H200.", "DD-r²SCAN in our DFT code: both charges' relaxations, the points of both curves, and the searches for lower electronic states (167 atoms): 163 s on one H200.", "DD-r²SCAN relaxation of the perfect supercell, and band edges in the primitive cell, in our DFT code (168 atoms): 17 s on one H200.", "HISS in our DFT code: both charges' relaxations, the points of both curves, and the searches for lower electronic states (167 atoms): 157 s on one H200.", "HISS relaxation of the perfect supercell, and band edges in the primitive cell, in our DFT code (168 atoms): 37 s on one H200.", "r²SCAN in our DFT code: both charges' relaxations, the points of both curves, and the searches for lower electronic states (167 atoms): 364 s on 32 vCPUs (AMD EPYC).", "r²SCAN relaxation of the perfect supercell, and band edges in the primitive cell, in our DFT code (168 atoms): 12 s on 32 vCPUs (AMD EPYC)."]}